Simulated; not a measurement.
{"series": "Exchange of hydroxide, oxide or water for H₃PO₄, to give Hf(IV) with n × phosphate, at a net charge of −2", "what_changes": "the number of ligands, n", "about": "These values are gathered from the members' own records, and the series may have further members that aren't given here. A pair of members is compared in the methods that have both. The methods disagree on it if two put it in opposite orders, each by more than any stated margin, and it's otherwise too close to tell if one is within that margin. Signs are counted likewise. A percentage is null where the mean size is within the margin. Agreement between methods doesn't show that they're right.", "quantities": [{"quantity": "log₁₀ K of exchange, with 12 outer waters", "methods_and_checks": ["Single points in def2-TZVPD and SMD water, with any CCSD(T) in a local approximation (DLPNO) and near its basis limit, on B3LYP-D4's structures and vibrations of the lowest forms that a learned potential proposed, at 25 °C. Any CCSD(T) has ωB97M-V's outer waters. All methods share their arrangements, which scatter by about 6 kJ/mol a solute, so small differences between members may be chance. We found too few measured constants of this sort to check it. As a rough guide, this is the check of our binding constants. Against 553 binding constants that were measured, or follow from measured constants, ωB97M-V's values with 12 outer waters were 2.5 powers of ten off on average (50% of their mean size), with a mean error of +1.8."], "members": [{"member": "n = 1", "note": "[Hf(OH)₆]²⁻ + H₃PO₄ ⇌ [Hf(HPO₄)(OH)₄(H₂O)]²⁻ + H₂O. Its record lists a doubt.", "ωB97M-V": 14.1, "PBE0-D3(BJ)": 12.8, "r²SCAN-D4": 11.3, "CCSD(T)": 14.4}, {"member": "n = 2", "note": "[Hf(HPO₄)(OH)₄(H₂O)]²⁻ + H₃PO₄ ⇌ [Hf(HPO₄)(H₂PO₄)(OH)₃(H₂O)]²⁻ + H₂O.", "ωB97M-V": 6.4, "PBE0-D3(BJ)": 5.9, "r²SCAN-D4": 4.4}], "agreement": {"margin": 0.5, "all methods": {"on_each_member's_sign": {"agree": 2, "disagree": 0}, "on_each_pair's_order": {"agree": 1, "disagree": 0}}, "PBE0-D3(BJ) against ωB97M-V": {"on_each_member's_sign": {"agree": 2, "disagree": 0}, "on_each_pair's_order": {"agree": 1, "disagree": 0}, "mean_difference": -0.9, "mean_absolute_difference_as_percent_of_the_mean_size": 8.8, "mean_absolute_difference_in_changes_between_members_as_percent_of_their_mean_size": 10.4}, "r²SCAN-D4 against ωB97M-V": {"on_each_member's_sign": {"agree": 2, "disagree": 0}, "on_each_pair's_order": {"agree": 1, "disagree": 0}, "mean_difference": -2.4, "mean_absolute_difference_as_percent_of_the_mean_size": 23.4, "mean_absolute_difference_in_changes_between_members_as_percent_of_their_mean_size": 10.4}}}, {"quantity": "log₁₀ K of exchange, with no outer waters", "methods_and_checks": ["Single points in def2-TZVPD and SMD water, with any CCSD(T) in a local approximation (DLPNO) and near its basis limit, on B3LYP-D4's structures and vibrations of the lowest forms that a learned potential proposed, at 25 °C. Each species' form was chosen by ωB97M-V, allowing for outer waters, and so needn't be its lowest without them, or in another method. We found too few measured constants of this sort to check it. As a rough guide, this is the check of our binding constants. Against 553 binding constants that were measured, or follow from measured constants, ωB97M-V's values with no outer waters were 9.3 powers of ten off on average (185% of their mean size), with a mean error of +9.3."], "members": [{"member": "n = 1", "note": "[Hf(OH)₆]²⁻ + H₃PO₄ ⇌ [Hf(HPO₄)(OH)₄(H₂O)]²⁻ + H₂O. Its record lists a doubt.", "ωB97M-V": 21.7, "PBE0-D3(BJ)": 23.4, "r²SCAN-D4": 23.0, "LC-ωPBE-D3(BJ)": 22.8, "CCSD(T)": 22.1}, {"member": "n = 2", "note": "[Hf(HPO₄)(OH)₄(H₂O)]²⁻ + H₃PO₄ ⇌ [Hf(HPO₄)(H₂PO₄)(OH)₃(H₂O)]²⁻ + H₂O.", "ωB97M-V": 14.2, "PBE0-D3(BJ)": 14.8, "r²SCAN-D4": 14.4, "LC-ωPBE-D3(BJ)": 15.1}], "agreement": {"margin": 0.5, "all methods": {"on_each_member's_sign": {"agree": 2, "disagree": 0}, "on_each_pair's_order": {"agree": 1, "disagree": 0}}, "PBE0-D3(BJ) against ωB97M-V": {"on_each_member's_sign": {"agree": 2, "disagree": 0}, "on_each_pair's_order": {"agree": 1, "disagree": 0}, "mean_difference": 1.15, "mean_absolute_difference_as_percent_of_the_mean_size": 6.4, "mean_absolute_difference_in_changes_between_members_as_percent_of_their_mean_size": 14.7}, "r²SCAN-D4 against ωB97M-V": {"on_each_member's_sign": {"agree": 2, "disagree": 0}, "on_each_pair's_order": {"agree": 1, "disagree": 0}, "mean_difference": 0.75, "mean_absolute_difference_as_percent_of_the_mean_size": 4.2, "mean_absolute_difference_in_changes_between_members_as_percent_of_their_mean_size": 14.7}, "LC-ωPBE-D3(BJ) against ωB97M-V": {"on_each_member's_sign": {"agree": 2, "disagree": 0}, "on_each_pair's_order": {"agree": 1, "disagree": 0}, "mean_difference": 1.0, "mean_absolute_difference_as_percent_of_the_mean_size": 5.6, "mean_absolute_difference_in_changes_between_members_as_percent_of_their_mean_size": 2.7}}}, {"quantity": "the product's shortest bond from the centre to that ligand, in Å", "methods_and_checks": ["B3LYP-D4 in C-PCM water, with no outer waters. Each species' form was chosen by ωB97M-V, allowing for outer waters, and so needn't be its lowest without them, or in another method."], "members": [{"member": "n = 1", "note": "In [Hf(HPO₄)(OH)₄(H₂O)]²⁻.", "B3LYP-D4": 2.139}, {"member": "n = 2", "note": "In [Hf(HPO₄)(H₂PO₄)(OH)₃(H₂O)]²⁻.", "B3LYP-D4": 2.11}]}]}